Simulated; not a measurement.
{"series": "A metal's adatom takes a ligand from the terrace and desorbs (the metal and its face: Ru on Ru(0001); the element that it takes: F; its other ligands, which are O atoms: 2; the atoms of that element on the cell's terrace: 4)", "what_changes": "the atoms of that element that it already has", "about": "These values are gathered from the members' own records, and the series may have further members that aren't given here. A pair of members is compared in the methods that have both. The methods disagree on it if two put it in opposite orders, each by more than any stated margin, and it's otherwise too close to tell if one is within that margin. Signs are counted likewise. A percentage is null where the mean size is within the margin. Agreement between methods doesn't show that they're right.", "quantities": [{"quantity": "the reaction energy of the ligand's uptake, to the lowest adsorbed product found, in eV", "methods_and_checks": ["Plane-wave PAW DFT on slabs in the DFT code, with no zero-point terms. A learned potential proposed the structures, r²SCAN+rVV10 converged them, and any other method is a single point on those. This sort of step hasn't been checked against measurements. In a related check of 14 measured bonds of H, O, Cl and I atoms to metals, r²SCAN+rVV10 overbound by a mean 12% (28% in the four with a halogen), where RPBE erred by 5%. RPBE has no dispersion term, so can put a state that dispersion binds, as it does a large adsorbed molecule, far too high. The methods' agreement is therefore also counted without it."], "members": [{"member": "0", "note": "Its own record lists a doubt. It counts from a form of the surface 0.13 eV below the prepared one.", "r²SCAN+rVV10": -0.16, "rev-vdW-DF2": -0.23, "RPBE": -0.4}, {"member": "1", "note": "Its own record lists a doubt. r²SCAN+rVV10 chose that product, and in RPBE the path's end is lower.", "r²SCAN+rVV10": 0.29, "rev-vdW-DF2": 0.45}]}, {"quantity": "the desorption energy of the lowest adsorbed product found, in eV", "methods_and_checks": ["Plane-wave PAW DFT on slabs in the DFT code, with no zero-point terms. A learned potential proposed the structures, r²SCAN+rVV10 converged them, and any other method is a single point on those. This sort of step hasn't been checked against measurements. In a related check of 14 measured bonds of H, O, Cl and I atoms to metals, r²SCAN+rVV10 overbound by a mean 12% (28% in the four with a halogen), where RPBE erred by 5%. RPBE has no dispersion term, so can put a state that dispersion binds, as it does a large adsorbed molecule, far too high. The methods' agreement is therefore also counted without it."], "members": [{"member": "0", "note": "Its own record lists a doubt.", "r²SCAN+rVV10": 4.97, "rev-vdW-DF2": 4.55, "RPBE": 3.07}, {"member": "1", "note": "Its own record lists a doubt. r²SCAN+rVV10 chose that product, and in RPBE the path's end is lower.", "r²SCAN+rVV10": 5.24, "rev-vdW-DF2": 4.53, "RPBE": 2.75}], "agreement": {"margin": 0.03, "all methods but RPBE": {"on_each_member's_sign": {"agree": 2, "disagree": 0}, "on_each_pair's_order": {"agree": 0, "disagree": 0, "too_close_to_tell": 1}}, "all methods": {"on_each_member's_sign": {"agree": 2, "disagree": 0}, "on_each_pair's_order": {"agree": 0, "disagree": 1}}, "rev-vdW-DF2 against r²SCAN+rVV10": {"on_each_member's_sign": {"agree": 2, "disagree": 0}, "on_each_pair's_order": {"agree": 0, "disagree": 0, "too_close_to_tell": 1}, "mean_difference": -0.565, "mean_absolute_difference_as_percent_of_the_mean_size": 11.1, "mean_absolute_difference_in_changes_between_members_as_percent_of_their_mean_size": 107.4}, "RPBE against r²SCAN+rVV10": {"on_each_member's_sign": {"agree": 2, "disagree": 0}, "on_each_pair's_order": {"agree": 0, "disagree": 1}, "mean_difference": -2.2, "mean_absolute_difference_as_percent_of_the_mean_size": 43.0, "mean_absolute_difference_in_changes_between_members_as_percent_of_their_mean_size": 218.5}}}, {"quantity": "the reaction energy, to the product in the gas, in eV", "methods_and_checks": ["Plane-wave PAW DFT on slabs in the DFT code, with no zero-point terms. A learned potential proposed the structures, r²SCAN+rVV10 converged them, and any other method is a single point on those. This sort of step hasn't been checked against measurements. In a related check of 14 measured bonds of H, O, Cl and I atoms to metals, r²SCAN+rVV10 overbound by a mean 12% (28% in the four with a halogen), where RPBE erred by 5%. RPBE has no dispersion term, so can put a state that dispersion binds, as it does a large adsorbed molecule, far too high. The methods' agreement is therefore also counted without it."], "members": [{"member": "0", "note": "Its own record lists a doubt. It counts from a form of the surface 0.13 eV below the prepared one.", "r²SCAN+rVV10": 4.8, "rev-vdW-DF2": 4.33, "RPBE": 2.67}, {"member": "1", "note": "Its own record lists a doubt.", "r²SCAN+rVV10": 5.53, "rev-vdW-DF2": 4.98, "RPBE": 3.32}], "agreement": {"margin": 0.03, "all methods but RPBE": {"on_each_member's_sign": {"agree": 2, "disagree": 0}, "on_each_pair's_order": {"agree": 1, "disagree": 0}}, "all methods": {"on_each_member's_sign": {"agree": 2, "disagree": 0}, "on_each_pair's_order": {"agree": 1, "disagree": 0}}, "rev-vdW-DF2 against r²SCAN+rVV10": {"on_each_member's_sign": {"agree": 2, "disagree": 0}, "on_each_pair's_order": {"agree": 1, "disagree": 0}, "mean_difference": -0.51, "mean_absolute_difference_as_percent_of_the_mean_size": 9.9, "mean_absolute_difference_in_changes_between_members_as_percent_of_their_mean_size": 11.0}, "RPBE against r²SCAN+rVV10": {"on_each_member's_sign": {"agree": 2, "disagree": 0}, "on_each_pair's_order": {"agree": 1, "disagree": 0}, "mean_difference": -2.17, "mean_absolute_difference_as_percent_of_the_mean_size": 42.0, "mean_absolute_difference_in_changes_between_members_as_percent_of_their_mean_size": 11.0}}}]}